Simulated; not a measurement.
{"property": "adsorption energy", "adsorbate": "CF2", "adsorbate_name": "difluorocarbene", "adsorbate_formula": "CF2", "surface": "a free monolayer of h-BN", "series": ["Adsorption of CF2 on layered materials, changing the material"], "definition": "The energy of the slab with one adsorbate, less those of the relaxed clean slab and the free adsorbate, so that a negative one means binding. It has no zero-point, thermal or spin–orbit term.", "method": "Plane-wave PAW DFT, with a dipole correction and Gaussian smearing of 0.01 eV, extrapolated to none. r²SCAN+rVV10 relaxed the slabs at a cutoff of 570 eV with the Γ point. rev-vdW-DF2, RPBE-D3, HSE06-D3 and ωB97M-V are self-consistent single points on those structures, at 510 eV (570 for ωB97M-V). D3 is the dftd3 library's, with zero damping for RPBE and Becke–Johnson damping for HSE06. The free adsorbate is in a box, at Γ. The DFT code's cutoffs are the middle of a smooth edge, and its single points have its search for lower electronic states. The slab's runs have no spin, and that with the adsorbate was tested for a magnetic state.", "slab": "The sheet has the bulk crystal's lattice, and one atom is held so that it can't drift. Its cell has 25 B and 25 N, and one adsorbate on one side, which is 0.74 per nm².", "search": "The learned potential PET-MAD with D3 proposed poses from 80 starts and 24 further moves. DFT took a few steps in 10 trials, and went on to relax 4. The search was for the whole molecule, and didn't look for its reactions, whose products may lie much lower. Starts were put in contact, so a barrier may lie between the gas and a structure here.", "known_errors": "Against 9 measured energies of hydrocarbons, N₂ and CO on graphite or graphene, r²SCAN+rVV10 passed our check. It missed them by 0.01 eV on average (3% of their mean), and changes between like cases by 0.02 eV (7%). The other methods' errors in the energies were 6% in rev-vdW-DF2 and 6% in RPBE-D3. None of those adsorbates had F, so this case counts as unchecked. In 76 adsorptions of molecules on silicon and, less often, its oxide and nitride, mostly weak ones, the mean differences from our values corrected to CCSD(T) were 8% (0.05 eV) for r²SCAN+rVV10, 10% for rev-vdW-DF2, 12% for ωB97M-V, 15% for RPBE-D3 and 17% for HSE06-D3. In 70 random cases, two searches that were at least as thorough as this one differed by over 0.05 eV in five (by up to 1.2 eV, or about 50%), and in a sixth only one of them found a minimum with the molecule whole. So a lower structure is missed in a few per cent or more. In 25 cases, 1.3 to 2 times the area moved the energy by 0.02 eV on average (1%), and 0.19 at most. In 27 cases on nine crystalline faces, a slab half as thick again moved it by 0.01 eV on average (1%) and 0.08 at most, but on rutile TiO₂(110) the thickness moved it by up to 0.3 eV (12%).", "adsorption_energy_eV": {"r²SCAN+rVV10": -0.21, "rev-vdW-DF2": -0.17, "RPBE-D3": -0.12, "HSE06-D3": -0.13, "ωB97M-V": -0.18}, "agreement": "The 5 functionals agree on the sign. They span 0.09 eV, or 43% of r²SCAN+rVV10's value.", "in_r²SCAN+rVV10": {"geometry": {"about": "A bond here is a distance within 0.4 Å of the sum of two covalent radii, or 0.3 Å with H.", "binding": "No atom of it is within bonding distance of the surface, and it has no ordinary hydrogen bond.", "pair_that_comes_nearest_to_a_bond_ang": {"adsorbate C to surface N": 2.92}, "height_of_its_lowest_C_over_the_outermost_B_and_N_ang": 2.89, "its_most_changed_bonds_free_and_adsorbed_ang": {"C–F": [[1.305, 1.309], [1.305, 1.309]]}, "largest_move_in_the_slab_but_for_H_ang": {"B": 0.04}, "shortest_distance_to_its_periodic_images_ang": 10.68}, "parts_of_the_energy_eV": {"straining_the_slab": 0.0, "straining_the_adsorbate": 0.0, "joining_the_two_in_those_shapes": -0.21}, "rVV10's_term_within_the_whole_eV": -0.11, "bader_charges_e": {"net_on_the_adsorbate's_atoms": -0.03}, "dipole_of_the_free_adsorbate_debye": 0.68, "shift_of_the_vacuum_level_on_adsorption_eV": 0.04, "vibrations": {"about": "Harmonic and unscaled. The slab is fixed. Modes against the surface are rough, and those under 100 cm⁻¹ aren't listed.", "free_per_cm": [1214, 1086, 669], "adsorbed_per_cm": [1194, 1064, 663, 173], "change_of_zero_point_energy_on_adsorption_eV": 0.02}, "other_relaxed_structures": [{"binding": "Its C is bonded to 1 B of the surface.", "closest_bonds": ["adsorbate C (which had bonds to 2 F) to surface B (which had bonds to 3 N), 1.67 Å"], "energy_from_the_same_zero_eV": 0.01}], "structure": {"about": "In Å, from the slab's nearest atom, with z along the outward normal.", "cell_ang": [[12.503, 0.0, 0.0], [-6.251, 10.828, 0.0], [0.0, 0.0, 17.0]], "adsorbate": ["C 0.07 -0.32 2.90", "F 0.48 0.92 3.06", "F -1.23 -0.24 3.02"], "nearest_atoms_of_the_slab": ["N 0.00 0.00 0.00", "B 0.00 -1.45 0.00", "B 1.25 0.72 -0.01", "B -1.25 0.72 -0.01", "N -2.50 0.00 0.00", "N 1.25 2.17 0.00", "B -2.50 -1.45 0.01", "N -1.25 -2.17 0.01", "N 1.25 -2.17 -0.01", "B 0.00 2.89 0.00", "N -1.25 2.17 0.00", "N 2.50 0.00 0.00"]}}, "orbital_levels_from_the_vacuum_eV": {"about": "A thin slab's edges differ from a thick crystal's, and may be those of either face. An empty level within 1.2 eV of the vacuum is left out.", "r²SCAN+rVV10": {"clean_slab_over_the_whole_zone": {"highest_filled": -6.03}, "free_adsorbate": {"highest_filled": -7.59, "lowest_empty": -3.33}, "clean_slab_on_the_mesh": {"highest_filled": -6.44}, "with_the_adsorbate_on_the_mesh": {"highest_filled": -6.46, "lowest_empty": -3.17, "shares_of_those_on_the_adsorbate": [0.0, 0.95]}}, "HSE06": {"clean_slab_over_the_whole_zone": {"highest_filled": -6.57}, "free_adsorbate": {"highest_filled": -8.5, "lowest_empty": -2.8}, "clean_slab_on_the_mesh": {"highest_filled": -7.0}, "with_the_adsorbate_on_the_mesh": {"highest_filled": -7.02, "lowest_empty": -2.62, "shares_of_those_on_the_adsorbate": [0.0, 0.95]}}}, "runs_below": "They are those on the slab with its adsorbate, and any that ran out of memory. The references' had like inputs, and are left out with their warnings. The first steps were stopped after six on purpose, which the DFT code can call a failure.", "run_times": ["search for poses with the learned potential PET-MAD-S 1.6.0 and D3 (53 atoms): 401 s on 16 vCPUs (AMD EPYC).", "r²SCAN+rVV10 first steps from several poses in the DFT code, 3 runs (53 atoms): 74 to 139 s each on 8 vCPUs (AMD EPYC).", "r²SCAN+rVV10 relaxation, 4 runs (53 atoms): 16 to 106 s each on 8 vCPUs (AMD EPYC).", "r²SCAN+rVV10 forces at displaced structures, for vibrations, in the DFT code (53 atoms): 206 s on 8 vCPUs (AMD EPYC).", "r²SCAN+rVV10 single point, 2 runs (53 atoms): 61 to 98 s each on 8 vCPUs (AMD EPYC).", "rev-vdW-DF2 and RPBE single points (53 atoms): 22 s on 8 vCPUs (AMD EPYC).", "HSE06 single point (53 atoms): 10 s on one H200.", "ωB97M-V single point (53 atoms): 13 s on one H200."]}